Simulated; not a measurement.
{"formula": "C16H14K2N6O5", "space_group": "C2", "property": "piezoelectric response", "method": {"name": "r²SCAN+rVV10, from the Berry phases and stresses of strained cells, the Born charges and the vibrations at Γ, at 0 K, with the response to a field in r²SCAN", "program": "dft", "known_error": "In our tests of r²SCAN on three crystals like wurtzite, d₃₃ was 2 to 20% from the measured one, and a soft crystal's coefficients, or those whose electrons' and atoms' parts largely cancel, can be much further off."}, "notes": ["The H nuclei's zero-point motion is left out, and can change the response greatly where a hydrogen bond is short or a group of atoms turns easily.", "The coefficients are the independent ones of one domain, in Voigt's notation, with x along a and y in the plane of a and b. e is for a held strain, and d for a free crystal. Both change sign in the inverted crystal.", "The remaining notes are on the crystal's structure and ground state.", "The gap in r²SCAN+rVV10 is typically 20 to 30% too narrow, by our tests."], "caution": "Some of these results are doubtful; see the notes after them.", "values": {"largest_longitudinal_e_C_per_m2": 0.05, "largest_longitudinal_d_pC_per_N": null, "largest_shear_d_pC_per_N": null, "size_of_hydrostatic_d_pC_per_N": null, "largest_longitudinal_g_mV_m_per_N": null, "largest_thickness_coupling_k2_percent": 0.3, "largest_shear_thickness_coupling_k2_percent": null, "largest_clamped_film_e31f_C_per_m2": 0.11, "largest_harvesting_figure_GPa": 0.37, "e_C_per_m2": {"e14": -0.04, "e16": 0.03, "e21": -0.03, "e22": -0.05, "e23": 0.06, "e25": 0.04, "e34": 0.0, "e36": -0.01}, "d_pC_per_N": null, "elastic_constants_GPa": {"C11": 29.2, "C12": 11.2, "C13": 10.1, "C22": 24.9, "C23": 16.1, "C33": 19.4, "C44": 8.6, "C55": 8.5, "C66": 2.3, "C15": -7.8, "C25": 0.3, "C35": -0.8, "C46": 1.5}}, "structure": {"cell": {"a": 11.877, "b": 4.532, "c": 17.212, "beta": 106.69}, "sites": [["K", "4c", 0.1185, -0.0122, 0.9302], ["C", "4c", 0.0072, 0.7116, 0.3872], ["C", "4c", 0.0297, 0.8861, 0.3263], ["C", "4c", 0.0978, 0.5344, 0.4312], ["C", "4c", 0.1403, 0.8798, 0.312], ["C", "4c", 0.1925, 0.9543, 0.1283], ["C", "4c", 0.212, 0.1414, 0.2056], ["C", "4c", 0.2085, 0.5306, 0.4161], ["C", "4c", 0.2326, 0.7027, 0.3564], ["O", "2a", 0, 0.3696, 0], ["O", "4c", 0.1082, 0.7758, 0.1118], ["O", "4c", 0.2365, 0.5003, 0.9119], ["N", "4c", 0.021, 0.1909, 0.228], ["N", "4c", 0.0404, 0.0805, 0.7274], ["N", "4c", 0.1301, 0.0757, 0.2508], ["H", "4c", 0.0485, 0.5034, 0.0409], ["H", "4c", 0.0779, 0.7132, 0.6014], ["H", "4c", 0.0848, 0.3916, 0.4784], ["H", "4c", 0.2024, 0.374, 0.1886], ["H", "4c", 0.1835, 0.1964, 0.6567], ["H", "4c", 0.1987, 0.6042, 0.7557], ["H", "4c", 0.2239, 0.8877, 0.547]], "relaxed_in": "r²SCAN+rVV10", "starting_structure": "a measured one from the Crystallography Open Database"}, "ground_state": {"method": "r²SCAN+rVV10", "program": "dft", "energy_above_hull_meV_per_atom": 212, "magnetic_order": "none"}, "notes_on_the_results": {"notes": ["Strain coefficients, for a free crystal, as calculated but too unsure to count: d₁₄ = −7.2, d₁₆ = 16.0, d₂₁ = 0.6, d₂₂ = −9.5, d₂₃ = 11.1, d₂₅ = 6.6, d₃₄ = 0.1 and d₃₆ = −3.0 pC/N.", "The longitudinal e is largest in size along b, at −0.05 C/m². Of that, 0.00 comes from the electrons with the atoms held, and −0.05 from the atoms' shifts.", "A plate's most nearly longitudinal thickness vibration has a coupling k² of up to 0.3%, with the plate's normal along b. Along it, the static permittivity with the cell held is 3.7, and the stiffness against stretching is 25 GPa. A shear thickness vibration's k² is too unsure to count as a result, since a small error in the forces would change it by more than a quarter.", "In a film that its substrate holds in the plane, the transverse coefficient e₃₁,f, which is the charge on its faces for a stretch in the plane, is up to 0.11 C/m² in size, with the film's normal along b. With that normal, e₃₁,f is +0.11 C/m² for a stretch along (x, y, z) = (0.33, 0.00, 0.94), against −0.02 for one across that. Of the +0.11, −0.01 comes from the electrons with the atoms held, and +0.12 from the atoms' shifts. The harvesting figure e₃₁,f²/ε is up to 0.37 GPa, with the normal along b, where the film's relative permittivity is 3.7.", "The strain coefficients d are too unsure to count one by one, since together they would change by more than a quarter with C₁₁, C₂₂, … C₆₆ each 1 GPa stiffer and the vibrations stiffer by their likely error. Most of that change comes from the elastic constants. So stiffened, the largest longitudinal d would be 6.2 pC/N, a plate's largest voltage coefficient g would be 195 mV m/N and the largest shear coefficient would be 11.2 pC/N. The hydrostatic coefficient is too unsure to count as a result, since a small error in the forces would change it by more than a quarter. The least principal strain coefficient for a field along the polar axis is too unsure to count as a result, since a small error in the forces would change it by more than a quarter.", "No total e here reaches 0.1 C/m², and two programs' values can differ by 0.02 C/m², so e and the figures that follow from it are rough.", "Those oversensitive figures came out as follows: the shear k² 1.9%, the largest longitudinal d 9.5 pC/N, a plate's largest g 281.3 mV m/N, the largest shear coefficient 18.3 pC/N, the hydrostatic coefficient 2.2 pC/N and the least principal strain coefficient −9.5 pC/N.", "The lowest vibration at Γ, at 39 cm⁻¹, is too near zero to tell whether the crystal would distort.", "The remaining notes are on the crystal's structure and ground state.", "Its volume ends 7% smaller than in the measured structure from which it began. The calculation leaves out thermal and zero-point expansion."]}, "run_times": {"this_property": ["r²SCAN+rVV10 finite-difference Γ-point phonons with their ground state (43 atoms, 25 k-points): 17 min on 16 vCPUs (Intel Xeon).", "r²SCAN DFPT permittivity and Born charges with their ground state (43 atoms, 25 k-points, further k-points of its own for the field's response): 15 s on 16 vCPUs (AMD EPYC).", "r²SCAN+rVV10 single point with Berry-phase polarisation, 9 runs (43 atoms, 6×6×6 k-mesh): 26 to 84 s each on 16 vCPUs, summing to 7.7 min.", "Together these used 6.6 vCPU-hours."]}}